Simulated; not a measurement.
{"formula": "BaFe2Se3", "space_group": "P2_1", "property": "sound speeds, the Debye temperature, and rough estimates of the thermal conductivity", "method": {"name": "Christoffel's equation for sound, starting from the crystal as relaxed in PBE+U (U = 3.5 eV on Fe)", "program": "dft", "run_in": "PBE+U", "by_quantity": ["Debye temperature, longitudinal speed of sound, transverse speed of sound: PBE+U, from the elastic constants"], "in_general": "The elastic constants, from strained cells in the ground state's own method, give the speeds and the Debye temperature. Cahill's model gives the conductivity of a glass, and Slack's formula a rough one for the crystal, with no scattering calculated and the anharmonicity guessed from Poisson's ratio. In our test on 51 measured crystals, with r²SCAN's elastic constants, Slack's was typically off by a factor of 2.6, either way. The ground state's own program gives the stresses. Our own scripts fit the elastic constants to them, and apply the published formulas."}, "caution": "Some of these results are doubtful; see the notes after them.", "values": {"longitudinal_sound_speed_of_a_polycrystal_in_km/s": 2.8, "shear_sound_speed_of_a_polycrystal_in_km/s": 1.45, "Debye_mean_of_the_sound_speeds_in_km/s": 1.6, "highest_sound_speed_in_any_direction_in_km/s": 3.38, "lowest_sound_speed_in_any_direction_in_km/s": 1.13, "acoustic_impedance_of_a_polycrystal_in_MRayl": 13.7, "Debye_temperature_from_the_elastic_constants_in_K": 158, "least_lattice_thermal_conductivity_at_300_K_by_Cahill's_model_in_W/(m_K)": 0.34, "lattice_thermal_conductivity_at_300_K_by_Slack's_formula_in_W/(m_K)": 0.3}, "structure": {"cell": {"a": 9.667, "b": 5.507, "c": 12.367, "beta": 90.04}, "sites": [["Ba", "2a", 0.0243, 0, 0.1841], ["Ba", "2a", 0.4741, 0.0027, 0.6843], ["Fe", "2a", 0.1556, 0.7552, 0.5109], ["Fe", "2a", 0.1715, 0.256, 0.5152], ["Fe", "2a", 0.3363, 0.7283, 0.0134], ["Fe", "2a", 0.3372, 0.2289, 0.0156], ["Se", "2a", 0.0165, 0.5027, 0.3839], ["Se", "2a", 0.1606, 0.9955, 0.9214], ["Se", "2a", 0.2406, 0.4942, 0.1626], ["Se", "2a", 0.2594, 0.5109, 0.6607], ["Se", "2a", 0.3402, 0.9971, 0.4225], ["Se", "2a", 0.4811, 0.4901, 0.8838]], "relaxed_in": "PBE+U (U = 3.5 eV on Fe)", "starting_structure": "a measured one from the Crystallography Open Database"}, "notes_on_the_results": {"notes": ["Sound, from the elastic constants by the DFT code's PBE+U: in a polycrystal 2.80 km/s lengthwise and 1.45 in shear, from a bulk modulus of 24.7 GPa, a shear modulus of 10.3 GPa and a density of 4.90 g/cm³. Its acoustic impedance is 13.7 MRayl.", "The three waves' speeds in km/s are 2.89, 1.66 and 1.59 along a; 3.38, 1.59 and 1.13 along b; 2.35, 1.66 and 1.13 along c. Over all directions they range from 1.13 to 3.38.", "Debye temperature: 158 K, from a mean speed of 1.60 km/s, which is over the single crystal's directions and weights the slowest waves most.", "Cahill's model gives 0.34 W/(m K) at 300 K for the conductivity that its lattice would have as a glass, which is roughly the least that it could have.", "Slack's formula gives 0.33 W/(m K) at 300 K, for 24 atoms in the primitive cell and a Grüneisen parameter of 1.89, which is only guessed from Poisson's ratio, 0.32. No scattering of phonons was calculated. That is under the value for a glass, so one of the two estimates has failed here."]}, "run_times": {"this_calculation": ["PBE+U relaxation in a fixed cell for the elastic constants, 9 runs (24 atoms, 36 k-points, spin-polarised): from 3.2 min (4 steps) to 7.8 min (6 steps) on 16 vCPUs, summing to 42 min."]}}